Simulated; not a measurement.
{"formula": "Ti4VIr3", "space_group": "Pmmm", "property": "plasma frequency and Fermi velocity", "method": {"name": "r²SCAN", "program": "The DFT code and BoltzTraP2 26.3.1", "known_error": "In our tests on 28 metals, its plasma frequencies missed the measured ones by 13% in the median and were mostly too high, most of all in the magnets Fe and FeSn, at 1.7 and 2.6 times the measured."}, "notes": ["BoltzTraP2 interpolated the bands from 1980 irreducible k-points. The sums over the Fermi surface are at 300 K, without spin–orbit coupling. The plasma frequency is Drude's, unscreened. All electrons are taken to have one mean free path λ, which isn't calculated. Correlations that make electrons heavier are left out.", "These are the figures of the magnetic order that is given, and can change much with that order.", "The remaining notes are on the crystal's structure and ground state.", "r²SCAN can give a metal moments that are too large, or that the real one lacks, and can choose the wrong order."], "caution": "The crystal's structure or ground state is in some doubt; see the notes after the results.", "values": {"plasma_frequency_eV": 3.23, "rms_fermi_velocity_1e5_m_per_s": 3.34, "resistivity_times_mean_free_path_1e-16_ohm_m2": 17.1, "lowest_plasma_frequency_eV": 2.44, "highest_plasma_frequency_eV": 4.09, "resistivity_times_mean_free_path_along_best_axis_1e-16_ohm_m2": 10.4, "resistivity_times_mean_free_path_along_worst_axis_1e-16_ohm_m2": 31.5, "spin_polarisation_of_current_percent": -5}, "structure": {"cell": {"a": 3.084, "b": 4.386, "c": 8.708}, "sites": [["Ti", "1a", 0, 0, 0], ["Ti", "1c", 0, 0, 0.5], ["Ti", "2r", 0, 0.5, 0.2425], ["V", "1f", 0.5, 0.5, 0], ["Ir", "1h", 0.5, 0.5, 0.5], ["Ir", "2s", 0.5, 0, 0.2526]], "relaxed_in": "r²SCAN", "starting_structure": "a calculated one from the Alexandria database"}, "ground_state": {"method": "r²SCAN", "program": "dft", "energy_above_hull_meV_per_atom": 42, "magnetic_order": "ferromagnetic", "kind_of_order_is_decided_in_this_method": false}, "notes_on_the_results": {"notes": ["The plasma frequency is 4.09 eV along a, 2.95 along b and 2.44 along c, with a root mean square of 3.23.", "The resistivity times λ is 10.4 × 10⁻¹⁶ Ω m² along a, 20.9 along b and 31.5 along c, with a harmonic mean of 17.1.", "The mean plasma frequency is 2.23 eV for the majority spin and 2.34 eV for the minority spin, which add in squares. In these sums the two spins have 0.21 and 0.32 states per eV and atom, with root-mean-square velocities of 3.64 and 3.12 × 10⁵ m/s. With one relaxation time, the current's spin polarisation is 5%, in favour of the minority spin.", "The remaining notes are on the crystal's structure and ground state.", "Another structure of this formula, one built by analogy with a form of Ti₄MoIr₃, in space group I4/mmm, lies 37 meV per atom below the crystal.", "The magnetic order is undecided, since the lowest states are too close to rank with confidence."]}, "run_times": {"this_property": ["r²SCAN single point with band energies, 10 runs (8 atoms, 704 k-points, spin-polarised): from 16 s (bands at 378 k-points) to 33 s (bands at 660 k-points) on 16 vCPUs (AMD EPYC), summing to 3.8 min.", "BoltzTraP2, band interpolation and Boltzmann transport, 4 runs (8 atoms): from 5 s (20 bands, 120 irreducible k-points) to 30 s (21 bands, 1,980 irreducible k-points) on 4 vCPUs (AMD EPYC), summing to 54 s.", "Together these used 64 vCPU-minutes."]}}